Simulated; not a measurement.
{"formula": "Nb3Sb2Te5", "space_group": "I-43m", "property": "point defect", "of": {"defect": "F on Te's site", "site": ["Te", "12d", 0.25, 0.5, 0]}, "method": {"name": "r²SCAN supercell at one k-point, searched from several starting structures in PBEsol, corrected for its size, and set against HSE06's band edges", "program": "VASP 6.6.1, with our DFT code for the band edges and the permittivity, and pydefect 0.10.1 for the correction", "known_error": "Twenty donors' levels were 0.15 eV from measured ones on average, but the seven deeper than 0.1 eV were 0.4 off and the worst 1.4; formation energies were 0.5 eV off for Schottky and Frenkel pairs, nearly all in halides, and a like calculation of neutral oxygen vacancies was 0.8 eV off."}, "notes": ["F₂ is taken as no richer than at 1000 K and 1 bar, and all else is at 0 K.", "Only the nearest neighbours are listed, so longer bonds may be left out."], "caution": "Some of these results are doubtful; see the notes after them.", "values": {"host_band_gap_eV": 1.25, "stable_charges": [1, 0, -1], "further_charges_may_be_stable": true, "transition_levels": [{"charges": "+1/0", "above_valence_band_eV": null, "below_conduction_band_eV": null}, {"charges": "0/-1", "above_valence_band_eV": 1.02, "below_conduction_band_eV": 0.23}], "formation_energy_with_fermi_level_at_valence_band_top_eV": {"+1": null, "0": 2.19, "-1": 3.21}, "formation_energy_with_fermi_level_in_mid_gap_eV": 2.19, "growth_for_these_energies": {"favours_the_defect": "most", "chemical_potentials_from_elements_at_0_K_eV": {"F": -3.85, "Te": -0.36}, "in_equilibrium_with": ["the phases into which the crystal would decompose, in its place", "solid NbSb₂ from the Materials Project", "solid Nb₂F₅ from the Materials Project"]}, "unpaired_electrons": {"+1": 0, "0": 1, "-1": 0}}, "structure": {"cell": {"a": 9.892}, "sites": [["Nb", "12e", 0.3429, 0, 0], ["Sb", "8c", 0.1659, 0.1659, 0.1659], ["Te", "8c", 0.3368, 0.3368, 0.3368], ["Te", "12d", 0.25, 0.5, 0]], "relaxed_in": "r²SCAN", "starting_structure": "a calculated one from the Materials Project"}, "ground_state": {"method": "r²SCAN", "program": "our DFT code", "energy_above_hull_meV_per_atom": 6, "magnetic_order": "none"}, "notes_on_the_results": {"notes": ["Charges from +1 to −1 were calculated, in a supercell of 60 atoms whose images lie 9.9 Å apart. There, at one mean-value k-point, away from Γ, VASP relaxed nine defect structures with PBEsol, and then, with r²SCAN, the best at each charge that the defect held. A relaxation stops, often at its first step in the second functional, once it is predicted to gain under 4 meV more in the first or 8 meV in the second, and that gain is counted. One that runs out of steps may have up to 50 meV left. The size correction (after Kumagai and Oba) uses a static permittivity of 24. Of two sites it is on the one that is lowest at a charge of +1, by 0.54 eV in PBEsol. Its other charges were started only there, and on another site its levels may differ.", "Aligned by the mean electrostatic potential, HSE06's valence-band top lies 0.21 eV below r²SCAN's, and its conduction-band bottom 0.01 eV below r²SCAN's, whose gap is 1.05 eV with the supercell's settings. These values leave out spin–orbit coupling, which narrows the ground state's gap by 0.08 eV. Unless it is said below, a deep level stays put while those edges move, so its depth changes by that edge's shift.", "At a charge of −1 the electron has a wide orbital made of the band's own states, so that electron's energy is counted from the conduction-band bottom, and moves with it from r²SCAN to HSE06. It isn't clear whether one of its orbitals shifts with a band edge from r²SCAN to HSE06, which leaves its donor level (between 0.67 and 1.08 eV below the conduction-band bottom) unsettled.", "At a charge of +1, it has 2 Nb at 2.22 Å and 2 Te at 2.99 Å, where Te had 4 Nb at 2.92 Å and 4 Te at 3.50 Å (of which 2 Nb are now 3.74 Å away and 2 Te are now 4.03 Å away), and lies 0.9 Å off the site. At a charge of 0, with one unpaired electron and 64% of the atoms' spin on two Nb, it has 2 Nb at 2.20 Å and 2 Te at 2.97 Å, where Te had 4 Nb at 2.92 Å and 4 Te at 3.50 Å (of which 2 Nb are now 3.81 Å away and 2 Te are now 4.07 Å away), and lies 0.9 Å off the site. At a charge of −1, it has 2 Nb at 2.19 Å and 2 Te at 2.96 Å, where Te had 4 Nb at 2.92 Å and 4 Te at 3.50 Å (of which 2 Nb are now 3.84 Å away and 2 Te are now 4.07 Å away), and lies 0.9 Å off the site.", "These energies put the crystal 6 meV per atom above its competing phases of other formulas, which is within the functional's error, so it is taken as level with them, which narrows the chemical potentials' range or fixes them.", "At a charge of +1 the defect can capture an electron from the conduction-band bottom, which frees 0.67 eV. Its luminescence isn't settled, since its level (+1/0) turns on whether one of its orbitals moves with a band edge, which is in doubt, so these numbers are only for information. The atoms then rearrange, by 8.7 amu^½ Å in mass-weighted distance, and give 0.05 eV to phonons, so the emission peaks at 0.62 eV. An atom moves by 1.5 Å or more, so that distance is too long if a like site lies nearer. They relax too little within the cell for the phonons' energy to be told from noise, but by a classical estimate the band is 0.11 eV wide at half its height at 300 K. As it came, that energy is 18 meV, for a Huang–Rhys factor of 2.5, which is only for information. The two states' parabolas cross 2.2 eV up, which is the classical barrier to capture without light. Any error in HSE06's gap passes into these energies.", "At a charge of −1 the extra electrons spread widely from each of the search's usual starting structures that settled in PBEsol, whose conduction band lies too low. So three distorted starting structures were relaxed again at a k-point where that band lies 0.17 eV higher. The lowest structure that kept those electrons localised gave no such state back at the usual k-point, with its atoms held. A DX centre isn't ruled out.", "These numbers aren't settled, and are only for information. With the Fermi level at the valence-band top, the formation energy came out at 1.61 eV at a charge of +1. Counted from the valence-band top, the runs put the level (+1/0) at 0.58 eV.", "The remaining notes are on the crystal's structure and ground state.", "Without spin–orbit coupling, a narrow gap in r²SCAN of a compound of Sb, Te, Hg or Tl can be too wide as well as too narrow."]}, "run_times": {"this_property": ["Our DFT code, HSE06 single point with band energies (20 atoms, 32 k-points, bands at 4 k-points): 3.6 min on 16 vCPUs (AMD EPYC).", "Our DFT code, r²SCAN single point with band energies (20 atoms, 4×4×4 k-mesh, bands at 4 k-points): 28 s on 4 vCPUs (AMD EPYC).", "Our DFT code, r²SCAN DFPT Γ-point phonons, permittivity and Born charges with their ground state (20 atoms, 4×4×4 k-mesh, further k-points of its own for the field's response): 3.5 min on 16 vCPUs (AMD EPYC).", "pydefect, finite-size charge corrections, 10 runs: 2 to 4 s each on 4 vCPUs, summing to 27 s.", "Its runs, timed or not, include those on the perfect crystal, and any on an element, but not those behind its hull of competing phases."]}}